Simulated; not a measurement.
{"what": "Modifying a surface, as before an etch: added HCl, on bare rutile TiO₂(110)", "coverage": "4 HCl molecules in the cell, which is 3.5 per nm², or 2/3 for each (1×1) cell of the unreconstructed face", "series": "The coverage changes, through 1, 2, 3, 4, 6 and 9 in the cell.", "method": "Plane-wave PAW DFT in our DFT code, with a smooth cutoff centred on 570 eV, a Γ-centred 2×2 mesh, a dipole correction, and Gaussian smearing of 0.02 eV, extrapolated to zero. Slabs and gases were relaxed in r²SCAN+rVV10. RPBE, rev-vdW-DF2 and HSE06 are single points on the r²SCAN+rVV10 structures and lattice, and of those only rev-vdW-DF2 has dispersion. The cell keeps the untreated lattice, so a modified layer can be strained. Energies have no zero-point, thermal or spin–orbit terms, and none is a barrier. Each slab's energy had a search for lower electronic states, spin-polarised ones included (a lighter one in HSE06). Each gas is the lowest of a few shapes, in each functional's own lowest spin, which needn't be the measured ground state.", "starting_surface": "Ti₃₆H₁₂O₇₈, over 114.8 Å². The slab was cut from the bulk crystal, with 3 trilayers, of which the lowest is held. Its back has split water, which stands in for the crystal below. Binding on this face swings with the number of layers. On the bare slab, split water is bound about 0.1 eV (8%) more strongly than the mean for six and seven layers, and NH₃ within 2% of it. The slab's highest filled level lies in its lower half, about 0.3 eV inside the upper half's gap.", "search": "Basin hopping with short anneals, on the learned potentials PET-MAD-XS and PET-MAD-S (1.6), which have no spin, tried 10,001 structures, with the added atoms on the surface, in its bonds and beneath it. From the lowest, 200 more were tried on another learned potential. The lowest structures at a lower coverage (repeated at other sites) and with other added elements were also tried here, first on a learned potential. The surface's own atoms could move, but none was added or lost. A structure didn't count if a molecule had come off (but for a hydride that hydrogen bonds hold), if two like added atoms had bonded, if one lay among the held atoms, or if it stood over 6 Å above the starting top. DFT calculated 20 of them and relaxed 14, with PET-MAD-S choosing the optimiser's steps. The lowest in this cell needn't be the real surface's form, nor one that it can reach.", "known_errors": "This surface's values haven't been checked against measurements. On elemental metals, r²SCAN+rVV10 overbound 14 measured adatoms by a mean 12% of their bonds (0.41 eV), and RPBE erred by 5%. Against nine measured enthalpies of reactions among main-group gases, the bare electronic energies were off by a mean 2% (0.16 eV) in r²SCAN+rVV10, 8% in RPBE, 5% in rev-vdW-DF2 and 2% in HSE06. Against four of tungsten's fluorides, which also lack spin–orbit coupling, r²SCAN+rVV10 overbound by a mean 7% (0.9 eV). Removal energies haven't been checked against measurements, and aren't etch rates. They can jump by several eV between coverages, with how well the hole heals. Of about 1,600 whose remaining atoms another calculation also reached, a fifth were over 10% lower with the rest in its lowest known form. RPBE's removal energies can be far below the others'. In one test each on Si, TiN and HfO₂, relaxing the slabs in RPBE at its own volume raised them by 1, 5 and 19% (up to 0.65 eV), which closed under a fifth of that difference. A second search, twice as hard and from another seed, ended over 0.05 eV a cell above or below the first in 3 of 78 plain overlayers, and in 33 of 76 rebuilt layers. Those 33 differed by a median 3% of the mean reaction energy (0.04 eV), and four by over 10%. On the same structures and one k-point, VASP differed from our DFT code by a mean 0.7% in both 173 reaction energies (0.01 eV) and 100 removal energies (0.03 eV). Lower structures can still have been missed. A rebuilt layer's shift of levels depends on the structure that its search ended in, which all the methods share. In 76 such layers a second search moved it by a mean 22% (0.24 eV) in r²SCAN+rVV10, and by up to 2 eV, with a change of sign. It moved 78 plain overlayers' shifts by a mean 4%, and seven of those by 0.05 to 0.5 eV.", "lowest_structure_in_r²SCAN+rVV10": "Back bonds broken in the cell: 3. Added atoms that lie beneath a neighbour, other than H on N, O or a halogen: 0. Still whole: 0 of the 4 HCl. New bonds among the surface's own atoms: 1 Ti–O. A structure with no broken back bond, and no added atom beneath a neighbour, is within 0.01 eV for each added atom, which is too near to rank. Formed, and still on the surface: 1 H₂O (1 bonded to an atom of the surface).", "reaction_energies_eV (negative is downhill)": [{"reaction": "HCl(g) → HCl(surface, split or whole)", "mean_from_the_starting_surface": {"r²SCAN+rVV10": -1.34, "RPBE": -0.48, "rev-vdW-DF2": -1.15, "HSE06": -1.0}, "methods_on_its_sign": "they agree", "mean_from_3_to_4_in_the_cell": {"r²SCAN+rVV10": -1.19, "RPBE": -0.31, "rev-vdW-DF2": -1.02, "HSE06": -0.83}}], "taking_off_an_atom": {"about": "The energy to take one atom of the surface into the gas, alone or with ligands from within 5 Å. PET-MAD-S ranked up to 12 unlike atoms that have enough within that reach, mostly with only their own and the nearest others, and DFT relaxed what the easiest of those left behind. That had no further search, so each value is an upper bound on its reaction's energy in this cell. A lone atom was taken from a modified site. Bonds and moves are net changes, since a like atom can drop into the hole. Only these products were tried.", "from_this_surface": [{"leaves_as": "H₂O(g)", "its_unpaired_electrons_in_r²SCAN+rVV10": 0, "energy_eV": {"r²SCAN+rVV10": 1.47, "RPBE": 0.58, "rev-vdW-DF2": 1.28, "HSE06": 1.12}, "methods_on_the_sign": "they agree", "bonds_cut": {"Ti–O": 1}, "its_ligands": "It had 2 of its 2 ligands already.", "atoms_tried": 12, "largest_move_of_the_rest_Å": 0.16}]}, "the_modified_layer": {"about": "All in r²SCAN+rVV10, as means over each group. For the surface's own atoms, two numbers are the values before and after the modification. Bonds are judged by distance. A back bond joins two of the starting surface's atoms, other than H and terminal groups, and counts as broken once it's 25% longer or another atom has gone into it. ICOHP (more negative for a stronger covalent bond, and not a bond energy) and the bond order ICOBI come from our DFT code's own, still provisional projection, and compare only between bonds of the same elements. Bader's charges are left out where their basins are in doubt. Löwdin's depend on the projection, and show only trends.", "added_atoms": [{"atoms": "3 Cl, bonded to 1 Ti", "height_over_those_Å": 2.34, "Bader_charge_e": -0.6, "Löwdin_charge_e": -0.36, "Cl–Ti": {"length_Å": 2.351, "range_Å": [2.21, 2.43], "ICOHP_eV": -3.73, "ICOBI": 0.74}}, {"atoms": "1 Cl, bonded to 2 Ti", "height_over_those_Å": 1.87, "Bader_charge_e": -0.61, "Löwdin_charge_e": -0.32, "Cl–Ti": {"length_Å": 2.449, "ICOHP_eV": -2.72, "ICOBI": 0.46}}, {"atoms": "4 H, bonded to 1 O", "height_over_those_Å": 0.58, "Bader_charge_e": 0.63, "Löwdin_charge_e": 0.41, "H–O": {"length_Å": 0.979, "ICOHP_eV": -8.96, "ICOBI": 0.72}}], "lowest_and_highest_added_atom_over_the_starting_top_Å": [0.55, 1.25], "mean_distance_to_the_nearest_like_added_atom_Å": {"H": 2.44, "Cl": 3.93}, "the_surface's_atoms": [{"atoms": "2 O, bonded to 1 H of the added atoms", "rise_Å": 0.01, "Bader_charge_e": [-1.04, -1.22], "change_of_Löwdin_charge_e": -0.11, "back_bonds_an_atom": {"before": 2.0, "kept": 2.0}, "kept_back_bonds": {"to": "Ti", "length_Å": [1.817, 1.985], "ICOHP_eV": [-6.06, -3.81], "ICOBI": [0.99, 0.539]}}, {"atoms": "1 O, bonded to 2 H of the added atoms", "rise_Å": 0.73, "Bader_charge_e": [-1.04, -1.25], "change_of_Löwdin_charge_e": -0.07, "back_bonds_an_atom": {"before": 2.0, "kept": 0.0, "broken": 2.0, "new": {"Ti": 1.0}}}, {"atoms": "5 Ti, bonded to 1 Cl of the added atoms", "rise_Å": 0.05, "Bader_charge_e": [2.33, 2.33], "change_of_Löwdin_charge_e": -0.06, "back_bonds_an_atom": {"before": 5.4, "kept": 4.8, "broken": 0.6}, "kept_back_bonds": {"to": "O", "length_Å": [1.958, 1.951], "ICOHP_eV": [-4.26, -4.28], "ICOBI": [0.64, 0.64]}}], "broken_back_bonds_in_the_cell": 3}, "levels_eV": {"about": "The edges are the highest filled and lowest empty levels on the mesh, from the vacuum over the top face. The whole slab's are often states of its untreated back, so the upper half's take only levels with a third or more of their weight above about the starting slab's middle, and can jump by 1 eV or more as a level crosses that share. They are a thin slab's, which may be surface states, and aren't the bulk's ionisation energy or electron affinity.", "edges": {"r²SCAN+rVV10": {"before": {"whole_slab": [-7.53, -5.29], "upper_half": [-7.93, -5.29]}, "after": {"whole_slab": [-7.93, -5.71], "upper_half": [-7.93, -5.59]}}, "HSE06": {"before": {"whole_slab": [-8.27, -4.87], "upper_half": [-8.65, -4.87]}, "after": {"whole_slab": [-8.67, -5.31], "upper_half": [-8.67, -5.19]}}}, "rise_of_the_vacuum_level_over_the_held_atoms'_potential": {"r²SCAN+rVV10": 0.48, "RPBE": 0.54, "rev-vdW-DF2": 0.42, "HSE06": 0.49}}, "other_structures": {"others_that_r²SCAN+rVV10_relaxed_to_within_0.01_to_0.2_eV_a_cell": 8, "some_with_other_sites_or_bonds (which needn't be the next lowest)": [{"r²SCAN+rVV10_energy_above_this_one_eV_a_cell": 0.07, "added_atoms": "4 Cl bonded to 1 Ti; 4 H bonded to 1 O. Broken bonds of the surface's own: 0."}]}, "structure": {"about": "Relaxed in r²SCAN+rVV10, in Cartesian Å, and without its 84 deepest atoms.", "cell": [[10.972, 0.0, 0.0], [3.312, 10.46, 0.0], [0.0, 0.0, 30.0]], "added": ["H 11.32 8.14 13.33", "H 12.65 9.11 13.32", "Cl 4.82 3.46 13.31", "Cl 3.51 10.25 13.21", "Cl 9.65 6.75 13.20", "H 4.77 8.51 12.73", "H 10.95 4.97 12.73", "Cl 9.07 2.66 12.63"], "others": ["O 11.92 8.72 12.81", "O 5.20 7.89 12.10", "O 11.44 4.42 12.08", "O 7.61 9.54 12.04", "O 6.69 0.82 12.03", "O 2.88 6.13 12.02", "Ti 4.79 3.45 11.09", "Ti 8.79 10.41 10.97", "Ti 1.78 5.26 10.91", "O 2.84 3.60 10.91", "O 5.26 5.36 10.90", "O 7.58 7.05 10.89", "O 4.30 1.58 10.89", "O 11.47 1.89 10.88", "Ti 6.52 8.73 10.86", "Ti 7.77 1.61 10.86", "O 6.72 3.33 10.85", "O 9.08 0.14 10.84", "O 9.98 8.81 10.84", "Ti 4.06 6.91 10.84", "O 5.31 10.33 10.81", "Ti 9.55 6.94 10.80", "Ti 3.35 10.42 10.79", "O 11.49 6.81 10.78", "O 9.08 5.03 10.78", "O 2.89 8.55 10.78", "Ti 11.92 8.69 10.75", "Ti 10.32 3.47 10.68", "Ti 2.40 1.73 10.58", "Ti 7.17 5.19 10.57", "O 9.10 2.59 9.56", "O 6.69 0.85 9.51", "O 11.49 4.30 9.51", "O 7.63 9.55 9.51", "O 2.90 6.06 9.50", "O 5.27 7.79 9.50", "O 11.91 8.72 8.84", "O 0.03 0.00 8.83", "O 9.53 6.96 8.83", "O 4.77 3.48 8.81", "O 2.39 1.75 8.80", "O 7.15 5.23 8.79"]}, "run_times": ["r²SCAN+rVV10 relaxation of the starting surface in our DFT code, with other functionals' single points (126 atoms): 2,396 s on 16 vCPUs (Intel Xeon).", "r²SCAN+rVV10 relaxations of a gas in our DFT code, with other functionals' single points, 2 runs (2 to 3 atoms): 291 to 800 s each on 8 vCPUs (AMD EPYC).", "relaxations with the treatment undone, on the learned potential PET-MAD-S (1.6): 28 s on 16 vCPUs (Intel Xeon).", "HSE06 single points in our DFT code, from r²SCAN+rVV10's states, 2 runs (126 to 131 atoms): 1,237 to 3,153 s each on 32 vCPUs (Intel Xeon).", "basin hopping on the learned potentials PET-MAD-XS and PET-MAD-S (1.6), 2 runs (134 atoms): 2,403 to 3,707 s each on 16 vCPUs (AMD EPYC).", "random changes to structures, with no calculation: 12 s on 4 vCPUs (Intel Xeon).", "relaxations with a learned potential, and not DFT, 4 runs (134 atoms): 2 to 41 s each on one shared H100.", "r²SCAN+rVV10 relaxations of a coverage's candidates in our DFT code, with other functionals' single points (134 atoms): 6,167 s on 16 vCPUs (AMD EPYC 9755).", "r²SCAN+rVV10 relaxations of the surfaces that products leave behind, in our DFT code, with other functionals' single points (131 atoms): 1,497 s on 16 vCPUs (Intel Xeon)."]}